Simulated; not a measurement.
{"formula": "Sc4ZrCo5", "space_group": "P4/mmm", "property": "magnetic ground state among collinear orders", "method": {"name": "r²SCAN", "program": "dft", "known_error": "On metals of V to Ni other than oxides and halides in our tests, it told rightly whether a magnet has a net moment or is an antiferromagnet in 82 of 96, made strong magnets' net moments 14% too large on average, and gave moments to 13 of 22 that have no magnetic order. Its competing phases and elements may have used any of our builds. Put on one zero, their energies agreed within 0.13 meV per atom in nine of ten, but about one magnetic run in fifty ended in another state."}, "notes": ["The moments are spins alone, and a site's is that within a sphere whose radius is about 0.4 of its atom's shortest bond.", "A label such as Sc1 counts that element's sites, in the structure's order.", "The polarisation is averaged over about 0.1 eV.", "Moments that are too large can reverse the polarisation's sign, as they do in iron.", "r²SCAN puts the magnetic metals Cr, Fe and Co too low in energy beside many of their compounds, so one that has been made can seem unstable, most of all where that element is among its competing phases.", "In our tests r²SCAN made most magnetic metals' net moments too large, a few by over half. A weak moment can be several times too large, and even a large one may not be real."], "caution": "Some of these results are doubtful; see the notes after them.", "structure": {"cell": {"a": 3.157, "c": 15.773}, "sites": [["Sc", "2g", 0, 0, 0.2032], ["Sc", "2g", 0, 0, 0.401], ["Zr", "1a", 0, 0, 0], ["Co", "1d", 0.5, 0.5, 0.5], ["Co", "2h", 0.5, 0.5, 0.0976], ["Co", "2h", 0.5, 0.5, 0.3002]], "relaxed_in": "r²SCAN", "starting_structure": "a calculated one from the Alexandria database"}, "values": {"magnetic_order": "ferromagnetic", "kind_of_order_is_decided_in_this_method": true, "net_moment_μB_per_formula_unit": 1.81, "magnetisation_T": 0.13, "site_moments_μB": {"Sc1": -0.35, "Sc2": -0.39, "Zr": -0.32, "Co1": 1.15, "Co2": 1.22, "Co3": 1.17}, "spin_polarisation_at_fermi_level_percent": 31, "list_of_orders": [{"order": "parallel spins", "energy_meV_per_magnetic_atom": 0}, {"order": "spins opposed in all of the Co2–Co2 pairs at 3.08 Å, none of the Co1–Co3 pairs at 3.15 Å, none of the Co1–Co1 pairs at 3.16 Å and none of the Co2–Co3 pairs at 3.20 Å", "energy_meV_per_magnetic_atom": 6.5}, {"order": "spins opposed in none of the Co2–Co2 pairs at 3.08 Å, all of the Co1–Co3 pairs at 3.15 Å, none of the Co1–Co1 pairs at 3.16 Å and none of the Co2–Co3 pairs at 3.20 Å", "energy_meV_per_magnetic_atom": 11.5}]}, "ground_state": {"method": "r²SCAN", "program": "dft", "energy_above_hull_meV_per_atom": 9}, "notes_on_the_results": {"notes": ["By their coarse meshes of k-points, the list's energies can be several meV off.", "The opposed moments on Sc and Zr are too small to count in the order's name, and over 0.5 μB they would make it ferrimagnetic.", "This is the lowest state found from 28 collinear starts. The list's distances and energies, per Co, are from rougher runs with fewer k-points, on the structure relaxed from parallel spins. With the two compared states relaxed and with the full k-points, the best other state of short period (spins opposed in none of the Co2–Co2 pairs at 3.08 Å, all of Co1–Co3 at 3.15 Å, none of Co1–Co1 at 3.16 Å and none of Co2–Co3 at 3.20 Å) lies 8.4 meV per Co higher. An order that turns over less often, as with two layers up and two down, or unevenly, as with one spin in four, lies closer to parallel spins, at +6.0 meV per Co with the full k-points, but isn't counted as the best other state. The list leaves out further states, from +24 up."]}}